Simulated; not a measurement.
{"formula": "Ca3AlBi3", "space_group": "Cmce", "property": "orbital make-up of the electronic states", "method": {"name": "r²SCAN+rVV10, with Löwdin's projections of the states", "program": "our DFT code", "known_error": "In our tests on 61 crystals, our DFT code and VASP agreed within 0.05 eV on a centre and 1 point on a share nine times in ten, but another choice of orbitals often changes a share by 10 to 60% of itself, and typically moves a centre by 0.1 eV, or by 0.3 for an early metal's d and 0.7 for a metal's p."}, "notes": ["Our DFT code projects the states on free atoms' orbitals, made orthogonal by Löwdin's method, and our own script averages over energy, so counts and shares are approximate.", "A shell's centre is the mean energy of the middle 80% of its filled states, over all its element's atoms, and its marks are the means around their 10% and 90% points. Its count includes its share of the bonds, so a formally empty shell has one too.", "Energies are from the valence-band top, and states are counted down to −17 eV. A shell may have gaps between its marks, so its centre is a mean and needn't be a level. Weight in a distant band can pull a mark far out, and the centre too.", "The shares of the highest filled and the lowest empty state are means over any states that are degenerate with them. Those within 0.3 eV can differ, since a flatter band nearby can outweigh that state.", "The rest of the states lies in shells that aren't named, such as most elements' outer s, or in no orbital, as between the atoms. Most metals' empty p shells aren't projected on, so their neighbours' counts and shares take in part of that weight.", "The empty d shell of Ca is projected on for the shares, and not for the counts.", "The d shell of Ca is wide enough to take in part of the neighbours' states, so its weight in the filled states can be too high.", "These states are calculated without spin–orbit coupling, which would split Bi 6p, and could mix or swap the make-up of the band edges.", "The remaining notes are on the crystal's structure and ground state.", "Without spin–orbit coupling, the gap in r²SCAN+rVV10 of a compound of Pb, Bi or Po can be far wider than the real one, as it is in PbTe and Bi₂Te₃.", "With spin–orbit coupling a gap in r²SCAN+rVV10 is usually too narrow, so it needn't be nearer the real one than the gap without."], "caution": "The crystal's structure or ground state is in some doubt; see the notes after the results.", "values": {"filled_shells": {"Al 3p": {"electrons_per_atom": 2.1, "centre_eV": null, "lower_mark_eV": null, "upper_mark_eV": -1.7}, "Bi 6s": {"electrons_per_atom": 1.7, "centre_eV": -10.62, "lower_mark_eV": -11.4, "upper_mark_eV": -7.9}, "Bi 6p": {"electrons_per_atom": 4.5, "centre_eV": -1.87, "lower_mark_eV": -4.1, "upper_mark_eV": -0.7}}, "shares_within_0.3_eV_of_the_valence_band_top_percent": {"Bi 6p": 85, "Ca 3d": 11, "Al 3p": 1, "the rest": 3}, "shares_within_0.3_eV_of_the_conduction_band_bottom_percent": {"Ca 3d": 57, "Bi 6p": 18, "Al 3p": 3, "Bi 6s": 1, "the rest": 21}, "shares_of_the_highest_filled_state_percent": {"Bi 6p": 88, "Ca 3d": 7, "the rest": 4}, "shares_of_the_lowest_empty_state_percent": {"Ca 3d": 59, "Bi 6p": 17, "Bi 6s": 1, "the rest": 23}}, "structure": {"cell": {"a": 20.029, "b": 6.748, "c": 13.183}, "sites": [["Ca", "8f", 0, 0.1949, 0.1416], ["Ca", "16g", 0.1771, 0.203, 0.8732], ["Al", "8d", 0.4129, 0, 0], ["Bi", "8f", 0, 0.2234, 0.3837], ["Bi", "16g", 0.1624, 0.2256, 0.6278]], "relaxed_in": "r²SCAN+rVV10", "starting_structure": "a calculated one from the Alexandria database"}, "ground_state": {"method": "r²SCAN+rVV10", "program": "our DFT code", "energy_above_hull_meV_per_atom": 29, "magnetic_order": "none"}, "notes_on_the_results": {"notes": ["Part of Al 3p lies far down, among the s bands, which pull its lower mark down to −10.7 eV, and can pull its centre too, which comes out at −4.38 eV, so neither is given as a value.", "The remaining notes are on the crystal's structure and ground state.", "The crystal lies 29 meV per atom above another structure of this formula, one built by analogy with a form of Ca₃AlSb₃, in space group Pnma."]}, "run_times": {"this_property": ["Our DFT code, r²SCAN+rVV10 single point with density of states, 2 runs (28 atoms, 75 k-points, 405-point k-mesh for the density of states): 3.0 to 3.3 min each on 16 vCPUs (Intel Xeon).", "Of these, the runs added for the analysis of the shells (methods run: r²SCAN+rVV10) used 52 vCPU-minutes.", "Of these, the runs added for the analysis of the band edges (methods run: r²SCAN+rVV10) used 49 vCPU-minutes.", "A calculation may also rest on runs that weren't added for it."]}}